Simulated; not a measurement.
{"material": "amorphous Hf₅₀Ti₅₀ oxide", "family": "amorphous high-κ oxides", "design": {"base": "Hf", "second": "Ti", "second_percent": 50, "third": null, "third_percent": 0, "fourth": null, "fourth_percent": 0, "nitrogen": 0}, "nominal_atomic_percent": {"Hf": 16.67, "O": 66.67, "Ti": 16.67}, "method": "One cell of this glass, which learned potentials quenched from the melt and DFT then relaxed. One cell's values scatter about the glass's. Springs kept the hot anions from pairing. So fast a quench leaves more disorder than a real glass has, and the composition may really crystallise or unmix. VASP then calculated the cells in r²SCAN+rVV10 at one k-point, without spin. A learned potential proposes how the ions follow a strain or a field, and directions in which it slides are pinned. That can leave one cell's modulus a fifth too high. The moduli are Voigt's averages, an upper bound. Neighbours are counted within 1.32 times the cation's usual distance to its three nearest anions, and their means are over the cations. The mean bond length averages each kind of bond's median. The formation energy is from the elements' crystals and molecules, with no correction. The electrons' responses are plain r²SCAN's. The spectrum is of independent electrons on a finer mesh, with the empty bands raised by HSE06's shift. Tauc's line is fitted where α is 30,000 to 200,000 per cm, and no gap is given where it ends well below the cells' lowest transitions. The index is at 633 nm, from ε∞ in a finite field, with that spectrum's dispersion.", "check_against_measurements": {"summary": "Against measurements on dense films and bulk glasses of oxides and oxynitrides, this method's mean error, and its root-mean-square error in a change, were: density 1% low and 5% (45 cases); Young's modulus 18% low and 21% (29 cases); index 1% high and 3% (34 cases); dielectric constant κ 3% low and 37% (76 cases); Tauc gap 13% low and 23% (31 cases, and 1 with no value). Over amorphous materials of all sorts, they were 1% high and 2% for 50 bond lengths, and 1% high and 13% for 53 coordination numbers. No formation energy or thermal conductivity was compared.", "properties": {"density": {"bar": "met", "least_change_taken_as_resolved": "12%"}, "Young's modulus": {"bar": "missed, with an error in a change of 21% (23% among films), against a bar of 11% and 64% for predicting no change", "least_change_taken_as_resolved": "26%"}, "refractive index": {"bar": "missed, with an error in a change of 4.1% among films, against a bar of 3.5% and 19% for predicting no change", "least_change_taken_as_resolved": "7%"}, "dielectric constant κ": {"bar": "missed, with an error in a change of 37% (45% among films), against a bar of 15% and 90% for predicting no change", "least_change_taken_as_resolved": "57%"}, "Tauc gap": {"bar": "missed, with an error in a change of 23%, against a bar of 9% and 39% for predicting no change", "least_change_taken_as_resolved": "26%"}, "mean bond length": {"bar": "missed, with an error in a change of 2.7% among films, against a bar of 2% and 22% for predicting no change", "least_change_taken_as_resolved": "4%"}, "mean coordination number": {"bar": "missed, with an error in a change of 13% (15% among films), against a bar of 10% and 69% for predicting no change", "least_change_taken_as_resolved": "17%"}}}, "atoms_in_the_cell": {"Hf": 17, "O": 68, "Ti": 17}, "density_g_per_cm3": 6.633, "youngs_modulus_gpa": 116.159, "mean_coordination": 6.0, "mean_bond_length_angstrom": 2.026, "formation_energy_ev_per_atom": -3.511, "bulk_modulus_gpa": 91.856, "shear_modulus_gpa": 45.049, "failures": [], "structure_from_the_learned_potential": {"cubic_cell_side_angstrom": 10.781, "positions_angstrom": {"Hf": [[7.956, 1.419, 9.138], [10.376, 1.204, 3.489], [3.454, 8.877, 0.291], [5.862, 9.586, 8.479], [9.431, 6.743, 1.61], [1.687, 6.291, 5.139], [9.528, 5.733, 8.775], [6.546, 6.306, 3.952], [3.778, 8.364, 3.847], [1.587, 6.233, 10.724], [6.958, 9.226, 5.423], [6.947, 4.515, 6.903], [8.209, 1.16, 6.018], [1.682, 3.018, 9.345], [0.929, 9.218, 2.249], [2.957, 2.577, 1.614], [8.158, 3.726, 3.08]], "O": [[8.821, 10.137, 4.984], [5.387, 8.395, 0.886], [8.222, 7.548, 5.069], [1.643, 1.625, 3.205], [9.503, 7.878, 8.286], [8.452, 8.787, 0.904], [1.022, 2.48, 0.552], [3.119, 7.913, 5.876], [6.264, 4.764, 2.713], [7.459, 7.093, 2.325], [1.899, 0.728, 6.1], [8.941, 6.725, 10.435], [7.71, 4.689, 4.918], [3.321, 6.767, 0.904], [3.073, 2.89, 5.239], [7.273, 10.356, 7.118], [1.104, 9.272, 7.257], [3.073, 9.307, 2.265], [10.424, 0.021, 1.838], [6.376, 0.411, 4.93], [9.437, 1.66, 10.553], [0.842, 3.069, 7.461], [5.825, 1.075, 8.71], [6.897, 7.944, 9.21], [9.242, 5.526, 3.286], [6.639, 10.566, 2.285], [8.393, 4.351, 1.05], [6.936, 2.946, 10.013], [3.293, 1.841, 10.512], [0.464, 7.688, 1.049], [0.101, 5.204, 1.005], [5.542, 8.553, 6.671], [2.503, 4.613, 10.108], [3.391, 2.606, 8.083], [2.086, 8.147, 9.775], [1.913, 7.472, 3.584], [0.666, 6.438, 8.859], [4.65, 3.567, 1.087], [5.475, 3.365, 6.075], [3.862, 10.444, 7.663], [10.219, 1.621, 5.48], [3.131, 5.47, 6.341], [0.316, 4.905, 4.969], [9.057, 5.226, 6.87], [4.542, 7.503, 8.698], [5.087, 5.159, 7.984], [5.902, 6.202, 5.923], [6.877, 2.448, 1.993], [1.717, 10.26, 0.538], [3.567, 10.224, 4.777], [0.554, 9.989, 4.189], [9.981, 2.874, 2.48], [5.896, 8.49, 3.805], [10.336, 9.652, 9.836], [2.779, 4.458, 2.351], [1.064, 1.0, 9.025], [5.732, 5.589, 0.23], [4.27, 1.562, 3.046], [10.369, 4.002, 9.561], [7.56, 10.276, 9.672], [0.003, 7.28, 5.684], [9.451, 0.913, 7.761], [4.469, 10.169, 9.993], [7.684, 2.641, 7.307], [9.963, 8.187, 3.079], [4.488, 6.416, 3.451], [7.434, 5.38, 8.737], [8.156, 1.896, 4.046]], "Ti": [[9.521, 5.79, 5.17], [4.11, 1.071, 9.044], [0.395, 1.422, 7.148], [10.092, 3.519, 0.595], [3.88, 3.722, 6.668], [0.512, 8.405, 8.701], [4.26, 5.364, 1.834], [6.803, 8.765, 1.81], [2.7, 9.864, 6.462], [6.494, 3.79, 0.675], [4.49, 6.849, 6.948], [10.029, 8.764, 4.744], [0.241, 0.435, 10.661], [8.566, 8.66, 9.849], [2.931, 1.301, 4.47], [6.221, 1.174, 3.224], [5.921, 6.271, 9.373]]}}, "structure_relaxed_by_dft": {"cubic_cell_side_angstrom": 10.731, "positions_angstrom": {"Hf": [[7.896, 1.408, 9.101], [10.253, 1.145, 3.485], [3.466, 8.828, 0.269], [5.826, 9.548, 8.415], [9.386, 6.714, 1.602], [1.753, 6.187, 4.982], [9.486, 5.688, 8.737], [6.566, 6.278, 3.94], [3.803, 8.365, 3.826], [1.575, 6.206, 10.696], [6.963, 9.17, 5.39], [6.907, 4.497, 6.88], [8.167, 1.153, 6.0], [1.66, 3.007, 9.31], [0.967, 9.163, 2.239], [2.885, 2.608, 1.632], [8.1, 3.681, 3.072]], "O": [[8.813, 10.103, 4.914], [5.417, 8.313, 0.804], [8.214, 7.503, 5.062], [1.589, 1.62, 3.185], [9.472, 7.81, 8.23], [8.443, 8.768, 0.904], [0.991, 2.426, 0.558], [3.098, 7.872, 5.811], [6.232, 4.751, 2.703], [7.428, 7.066, 2.296], [1.896, 0.738, 6.087], [8.888, 6.702, 10.384], [7.674, 4.629, 4.908], [3.304, 6.754, 0.93], [3.011, 2.92, 5.2], [7.281, 10.283, 7.077], [1.059, 9.232, 7.178], [3.117, 9.295, 2.229], [10.369, 0.002, 1.813], [6.347, 0.398, 4.902], [9.367, 1.658, 10.521], [0.854, 3.089, 7.412], [5.799, 1.052, 8.607], [6.899, 7.906, 9.092], [9.15, 5.506, 3.278], [6.496, 10.53, 2.214], [8.332, 4.316, 1.04], [6.843, 2.91, 9.981], [3.277, 1.835, 10.493], [0.462, 7.658, 1.024], [0.084, 5.174, 1.023], [5.486, 8.54, 6.599], [2.492, 4.535, 10.208], [3.379, 2.608, 8.066], [2.088, 8.116, 9.709], [1.918, 7.498, 3.509], [0.683, 6.379, 8.839], [4.589, 3.577, 1.138], [5.438, 3.356, 6.028], [3.814, 10.37, 7.662], [10.165, 1.629, 5.461], [3.124, 5.46, 6.312], [0.345, 4.823, 4.887], [9.028, 5.174, 6.842], [4.521, 7.511, 8.668], [5.066, 5.168, 7.958], [5.9, 6.189, 5.909], [6.804, 2.438, 2.004], [1.713, 10.198, 0.523], [3.545, 10.202, 4.753], [0.582, 9.958, 4.173], [9.911, 2.841, 2.472], [5.906, 8.456, 3.769], [10.298, 9.6, 9.772], [2.736, 4.48, 2.444], [1.055, 1.017, 8.985], [5.692, 5.566, 0.237], [4.207, 1.583, 3.039], [10.328, 3.969, 9.523], [7.511, 10.222, 9.641], [0.081, 7.18, 5.605], [9.405, 0.917, 7.738], [4.493, 10.144, 9.967], [7.627, 2.626, 7.285], [9.941, 8.142, 3.074], [4.476, 6.398, 3.486], [7.409, 5.326, 8.72], [8.119, 1.846, 4.014]], "Ti": [[9.52, 5.718, 5.146], [4.092, 1.074, 9.032], [0.389, 1.44, 7.113], [10.021, 3.478, 0.614], [3.84, 3.702, 6.626], [0.524, 8.358, 8.648], [4.233, 5.355, 1.871], [6.787, 8.741, 1.773], [2.678, 9.807, 6.427], [6.425, 3.789, 0.679], [4.475, 6.838, 6.913], [10.032, 8.705, 4.738], [0.239, 0.444, 10.646], [8.548, 8.626, 9.789], [2.868, 1.31, 4.449], [6.135, 1.168, 3.21], [5.917, 6.268, 9.337]]}}, "run_times": ["melt and quench on the learned potential PET-MAD-S 1.6, 6 runs (102 atoms): 5,687 to 14,822 s each on 4 vCPUs (Intel Xeon).", "r²SCAN+rVV10 relaxation in VASP, 6 runs (102 atoms): 399 to 1,999 s each on 16 vCPUs (AMD EPYC, Intel Xeon).", "r²SCAN response to a field in VASP, 4 runs (102 atoms): 1,159 to 2,016 s each on 16 vCPUs (AMD EPYC, Intel Xeon).", "r²SCAN+rVV10 force constants in VASP, 4 runs (102 atoms): 757 to 1,000 s each on 16 vCPUs (AMD EPYC, Intel Xeon).", "r²SCAN+rVV10 elastic constants in VASP, 6 runs (102 atoms): 985 to 2,666 s each on 16 vCPUs (AMD EPYC, Intel Xeon).", "HSE06 levels in VASP, 4 runs (102 atoms): 201 to 255 s each on 16 vCPUs (AMD EPYC, Intel Xeon).", "r²SCAN optical spectrum in VASP, 4 runs (102 atoms): 689 to 934 s each on 16 vCPUs (AMD EPYC, Intel Xeon)."]}